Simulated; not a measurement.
{"formula": "AgGa3As2Se2", "space_group": "P-4m2", "property": "shifts of the vibrations at Γ with pressure", "method": {"name": "harmonic modes at Γ, from force constants by perturbation theory in r²SCAN, in cells with 2% less and more volume, with the shape and atoms relaxed", "program": "The DFT code, with our own scripts for the modes and their slopes", "known_error": "In our tests on 14 insulators without moments, half of 62 measured slopes, all under 10 cm⁻¹ per GPa, were met within 0.4, and nine in ten within 1.1."}, "notes": ["A Grüneisen parameter is −d ln ν/d ln V, and a slope is that times the frequency over the bulk modulus, both at zero pressure and 0 K.", "Under 50 cm⁻¹ neither a Grüneisen parameter nor a slope counts as a value, since a small error in the forces can change them much.", "In our tests, two codes' Grüneisen parameters differed by up to 0.15 for lines above 170 cm⁻¹, and mostly by up to 0.4 for those from 90 to 150, and none under 90 was compared. For a line near 90 cm⁻¹ that pressure softens fast, they were −5.9 and −4.4.", "Polar modes are taken at their transverse frequencies.", "The remaining notes are on the crystal's structure and ground state.", "r²SCAN puts Cu's and Ag's filled d levels too high, so such a compound's gap is typically 0.6 to 1.1 eV too narrow, and can close."], "values": {"highest_mode_slope_cm-1_per_GPa": 4.4, "highest_mode_gruneisen_parameter": 1.01, "least_gruneisen_parameter_of_modes_from_50_cm-1": -0.6, "modes": [{"frequency_cm-1": 33, "symmetry": "E", "allowed_in": "Raman and infrared", "gruneisen_parameter": null, "slope_cm-1_per_GPa": null, "kinetic_energy_and_motion": "Ag 57%, Se 21%"}, {"frequency_cm-1": 61, "symmetry": "E", "allowed_in": "Raman and infrared", "gruneisen_parameter": -0.3, "slope_cm-1_per_GPa": -0.3, "kinetic_energy_and_motion": "Ga 54%, As 28%, Se 18%"}, {"frequency_cm-1": 79, "symmetry": "E", "allowed_in": "Raman and infrared", "gruneisen_parameter": -0.6, "slope_cm-1_per_GPa": -0.8, "kinetic_energy_and_motion": "Ga 58%, As 31%"}, {"frequency_cm-1": 105, "symmetry": "B2", "allowed_in": "Raman and infrared", "gruneisen_parameter": 1.9, "slope_cm-1_per_GPa": 3.0, "kinetic_energy_and_motion": "Ag 65%, As 20%"}, {"frequency_cm-1": 110, "symmetry": "A1", "allowed_in": "Raman", "gruneisen_parameter": 1.7, "slope_cm-1_per_GPa": 3.0, "kinetic_energy_and_motion": "Se 46%, Ga 38%, As 16%"}, {"frequency_cm-1": 137, "symmetry": "E", "allowed_in": "Raman and infrared", "gruneisen_parameter": 2.3, "slope_cm-1_per_GPa": 4.9, "kinetic_energy_and_motion": "Se 73%, Ag 25%"}, {"frequency_cm-1": 167, "symmetry": "B2", "allowed_in": "Raman and infrared", "gruneisen_parameter": 1.8, "slope_cm-1_per_GPa": 4.7, "kinetic_energy_and_motion": "Se 49%, Ga 24%, Ag 17%"}, {"frequency_cm-1": 210, "symmetry": "A1", "allowed_in": "Raman", "gruneisen_parameter": 1.24, "slope_cm-1_per_GPa": 4.1, "kinetic_energy_and_motion": "As 58%, Se 39%"}, {"frequency_cm-1": 213, "symmetry": "E", "allowed_in": "Raman and infrared", "gruneisen_parameter": 1.88, "slope_cm-1_per_GPa": 6.3, "kinetic_energy_and_motion": "Se 50%, Ga 50%; stretches Ga–Se"}, {"frequency_cm-1": 253, "symmetry": "E", "allowed_in": "Raman and infrared", "gruneisen_parameter": 1.39, "slope_cm-1_per_GPa": 5.5, "kinetic_energy_and_motion": "As 57%, Ga 43%; stretches Ga–As"}, {"frequency_cm-1": 253, "symmetry": "B2", "allowed_in": "Raman and infrared", "gruneisen_parameter": 1.06, "slope_cm-1_per_GPa": 4.2, "kinetic_energy_and_motion": "Ga 76%, Se 24%; stretches Ga–Se and Ga–As"}, {"frequency_cm-1": 263, "symmetry": "E", "allowed_in": "Raman and infrared", "gruneisen_parameter": 1.17, "slope_cm-1_per_GPa": 4.8, "kinetic_energy_and_motion": "As 52%, Ga 48%; stretches Ga–As"}, {"frequency_cm-1": 273, "symmetry": "B2", "allowed_in": "Raman and infrared", "gruneisen_parameter": 1.04, "slope_cm-1_per_GPa": 4.4, "kinetic_energy_and_motion": "Ga 52%, As 47%; stretches Ga–As"}, {"frequency_cm-1": 278, "symmetry": "A1", "allowed_in": "Raman", "gruneisen_parameter": 1.01, "slope_cm-1_per_GPa": 4.4, "kinetic_energy_and_motion": "Ga 58%, As 26%, Se 15%; stretches Ga–As and Ga–Se"}], "bulk_modulus_GPa": 64, "percent_change_of_axes_for_1_percent_of_volume": {"a": 0.35, "c": 0.31}}, "structure": {"cell": {"a": 3.992, "c": 11.979}, "sites": [["Ag", "1a", 0, 0, 0], ["Ga", "1d", 0, 0, 0.5], ["Ga", "2f", 0.5, 0.5, 0.2637], ["As", "2g", 0, 0.5, 0.3815], ["Se", "2g", 0, 0.5, 0.855]], "relaxed_in": "r²SCAN", "starting_structure": "a calculated one, made by putting other elements into a structure from the Materials Project or the Crystallography Open Database and relaxing it with the learned potential PET-OMat"}, "ground_state": {"method": "r²SCAN", "program": "dft", "energy_above_hull_meV_per_atom": 16, "magnetic_order": "none"}, "notes_on_the_results": {"notes": ["A separate calculation of its harmonic spectrum, by frozen waves, found no imaginary mode at its own wavevectors."]}, "run_times": {"this_property": ["r²SCAN relaxation in a fixed cell, 5 runs (8 atoms, 196 k-points): from 20 s (1 step) to 54 s (3 steps) on 4 vCPUs (AMD EPYC), summing to 3.2 min.", "r²SCAN DFPT Γ-point phonons with their ground state, 4 runs (8 atoms): from 39 s (196 k-points) to 1.7 min (768 k-points) on 16 vCPUs (AMD EPYC), summing to 5.6 min.", "Together these used 1.7 vCPU-hours."]}}